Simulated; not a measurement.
{"formula": "BaMg3GeN4", "space_group": "Cm", "property": "second-order optical susceptibility", "method": {"name": "r²SCAN perturbation theory to third order, for the electrons at low frequency with the ions held", "program": "The DFT code, with our own scripts for the figures over directions", "known_error": "In our tests on 17 crystals with gaps over 1.5 eV in r²SCAN, a main entry was typically 15% from the one measured with infrared light and at worst 3 times it, in NaNO₂, and small entries were far rougher."}, "notes": ["The response has local fields but no excitons, and keeps r²SCAN's own gap, which is about 2.0 eV on its k-mesh, though a mesh can miss the band edges.", "d is half of χ⁽²⁾, in Voigt's notation with x along a, y along b and z normal to both. Symmetry, and Kleinman's at low frequency, gives the entries that aren't listed, and all change sign in the inverted crystal.", "A powder's d is Kurtz and Perry's root mean square over orientations, which ignores phase matching. The largest d is a size, without its sign.", "The remaining notes are on the crystal's structure and ground state.", "The gap in r²SCAN is typically 20 to 30% too narrow, by our tests."], "values": {"powder_d_pm_per_V": 10.4, "largest_d_with_pump_and_harmonic_polarised_alike_pm_per_V": 20.5, "light_polarised_for_that_d": "along c", "d_pm_per_V": {"d31": -10.1, "d12": -9.65, "d13": 7.33, "d33": -4.23, "d32": -1.89, "d11": 1.49}, "refractive_indices_for_light_polarised": {"at θ = 33° from z and φ = 180° from x": 2.335, "at θ = 57° from z and φ = 0° from x": 2.368, "along b": 2.387}, "miller_ratio_pm_per_V": 0.108}, "structure": {"cell": {"a": 11.927, "b": 3.425, "c": 8.448, "beta": 134.58}, "sites": [["Ba", "2a", 0, 0, 0], ["Mg", "2a", 0.1858, 0, 0.5604], ["Mg", "2a", 0.3807, 0, 0.202], ["Mg", "2a", 0.6517, 0, 0.8329], ["Ge", "2a", 0.8116, 0, 0.4483], ["N", "2a", 0.259, 0, 0.8624], ["N", "2a", 0.4059, 0, 0.6244], ["N", "2a", 0.6205, 0, 0.3739], ["N", "2a", 0.7862, 0, 0.2087]], "relaxed_in": "r²SCAN", "starting_structure": "a calculated one, made by putting other elements into a structure from the Materials Project or the Crystallography Open Database and relaxing it with the learned potential PET-OMat"}, "ground_state": {"method": "r²SCAN", "program": "dft", "energy_above_hull_meV_per_atom": 17, "magnetic_order": "none"}, "notes_on_the_results": {"notes": ["Miller's ratio is the powder's d over the cube of the mean linear susceptibility. The run bounds its own numerical error at 0.03 pm/V in an entry of d."]}, "run_times": {"this_property": ["r²SCAN DFPT Raman tensors and χ⁽²⁾ with their ground state (9 atoms, 147 k-points, 605-point k-mesh for the density and further k-points of its own for the field's response): 3.0 min on 16 vCPUs (AMD EPYC)."]}}